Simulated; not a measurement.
{"material": "amorphous SiO₂/largely crystalline HfO₂ with an oxide layer of 50% Ag and 50% Mg", "family": "dipole layers between amorphous silica and largely crystalline hafnia", "design": {"dopant": "Mg", "codopant": "Ag", "share": 50}, "added_cations_1e14_per_cm2": {"Ag": 3.63, "Mg": 3.63}, "method": "Learned potentials made this structure. NEP89 quenched the two films, and PET-MAD relaxed them, and then, with every mass set to 25 u, melted the middle of the stack at 5000 K, held it at 3200 K for 4.5 ps, cooled it to 1400 K in 9 ps and then to 100 K, and relaxed it. r²SCAN at 500 eV (PAW, Γ point, dipole correction) then relaxed it for up to 12 steps, towards 0.12 eV/Å. Atoms tagged 0 stayed where the potentials put them, and those tagged 2 moved as one body. The undoped stacks' and crystalline oxides' values were calculated beforehand in the DFT code, with the same PAW files. A threshold shift is the vacuum step of a blank, which is the same stack with a layer of HfO₂, less this stack's.", "check_against_measurements": "This method missed its check: for six elements, differences between mean shifts were 0.32 V off, where 0.25 was allowed and predicting no change gives 0.44. That supports a large change's direction, and not its size. The other quantities are unchecked. No measured shift was compared for Ag.", "limits": "There is no silicon channel, gate metal or fixed charge, and the layer was put at the interface by hand. The potentials have no explicit long-range electrostatics. PET-MAD's energies favour large dipoles more than r²SCAN's do, so it probably exaggerates differences between layers. The slab's free faces can set its gap. The melt's height is fixed by an assumed volume for each oxide, which the added thickness mostly repeats.", "note": "This is one small glass. Its step scatters from glass to glass by 0.6 to 1.2 V, depending on the layer, so only the mean of many is a prediction. A state's shares are as the DFT code divides it among the atoms, and another division would give other shares.", "zero_of_the_shifts": "The blank only adds HfO₂ to HfO₂, which should shift nothing, yet its vacuum step lies 0.26 ± 0.05 V from that of the stack with no layer, for an unknown cause. So the zero of these shifts is unsure by about that much, and those from the blank were mostly more negative than the measured ones.", "threshold_shift_of_all_cells_V": {"mean": -0.776, "standard_error": 0.081, "cells": 123, "mean_from_the_stack_with_no_layer": -0.506}, "r2SCAN": {"vacuum_step_hafnia_less_silica_eV": -1.106, "slab_gap_eV": 2.643, "highest_filled_state_shares": {"Si": 0.0, "O": 0.39, "Hf": 0.04, "Ag": 0.57, "Mg": 0.0}, "lowest_empty_state_shares": {"Si": 0.04, "O": 0.44, "Hf": 0.08, "Ag": 0.41, "Mg": 0.03}, "threshold_shift_V": -0.677, "largest_force_left_eV_per_angstrom": 0.06, "dopants": {"Ag": {"effective_coordination_number": 3.6, "oxygen_bond_angstrom": 2.38, "share_of_its_oxygens_on_Si": 0.56, "share_of_its_oxygens_on_Hf": 0.69}, "Mg": {"effective_coordination_number": 3.59, "oxygen_bond_angstrom": 1.974, "share_of_its_oxygens_on_Si": 0.92, "share_of_its_oxygens_on_Hf": 0.23}}, "Si_O_Si_bridges": 39, "oxygens_on_one_Si": 18, "O_O_bonds": 0}, "structure_from_the_learned_potentials": {"cell_angstrom": [10.5, 10.5, 29.0], "elements": "Si Si Si O O Si O Si O O O O O Si O Si O Si O O O Si O O Si O O O O O Si Si Si O Si Si O Si O O O O Si O Si O O O O O Si Si O O O Si Si O O O Si O O Si O O O O O O O O O O Hf O Hf Hf Hf O O Hf O O O O O O Hf Hf O Hf Hf O O Hf Hf O O Hf Hf Hf O O O Hf O Hf O Hf Hf O O O O O Hf O O Hf O O O O O O O O O O Hf O O O O O Hf O O Hf O O O Hf Ag Mg O Mg Mg Ag O O O O O Ag Mg Ag", "tags": "01111111100001010101110111110010001100111110011111000000000100001001011121112222112112211221212212122121211122121112112211112121121122212122222111111111111111", "positions_angstrom": [[6.223, 4.49, 6.858], [6.028, 4.328, 9.964], [8.416, 2.656, 10.772], [2.27, 4.291, 14.806], [9.689, 10.014, 11.76], [1.238, 5.871, 10.872], [1.039, 4.931, 9.593], [3.127, 7.711, 16.324], [0.371, 4.077, 16.599], [4.187, 0.811, 6.208], [7.568, 8.087, 6.309], [6.368, 3.982, 8.386], [7.666, 4.291, 6.11], [6.512, 8.597, 13.011], [9.73, 7.758, 7.79], [4.286, 2.398, 11.732], [4.166, 2.169, 8.402], [9.84, 4.321, 15.31], [9.373, 4.705, 8.045], [8.44, 1.797, 12.174], [2.761, 2.527, 12.115], [0.434, 9.692, 12.791], [4.89, 8.663, 6.663], [0.883, 0.504, 13.526], [8.241, 0.158, 12.148], [1.339, 5.204, 12.316], [5.734, 5.883, 10.212], [7.097, 10.455, 11.019], [3.679, 10.112, 8.501], [10.27, 10.38, 7.518], [7.512, 0.201, 9.483], [9.988, 9.17, 8.532], [6.169, 7.696, 7.118], [6.127, 0.39, 8.683], [5.834, 7.521, 10.241], [1.9, 3.556, 16.213], [9.416, 6.224, 5.761], [9.2, 7.764, 6.256], [9.83, 3.378, 10.478], [2.986, 3.803, 17.433], [6.961, 7.458, 14.112], [10.449, 8.425, 13.713], [1.338, 8.207, 10.483], [8.571, 9.499, 9.209], [10.389, 3.931, 9.057], [2.398, 6.968, 10.441], [8.251, 1.654, 9.497], [7.335, 3.844, 10.834], [0.1, 7.148, 10.904], [5.069, 9.209, 13.183], [9.216, 4.729, 6.414], [3.746, 9.859, 6.881], [6.428, 7.874, 8.742], [5.076, 3.48, 6.253], [2.205, 9.547, 6.341], [0.645, 10.102, 6.185], [0.906, 2.618, 6.515], [0.977, 9.071, 9.152], [0.717, 1.18, 5.713], [4.824, 3.485, 10.638], [3.995, 2.358, 6.782], [5.842, 6.102, 6.82], [2.51, 2.918, 6.39], [4.596, 0.791, 9.164], [4.356, 0.919, 10.784], [0.59, 2.769, 8.135], [10.373, 3.712, 5.839], [1.707, 9.206, 11.751], [10.183, 8.895, 5.49], [7.63, 9.823, 13.372], [1.834, 1.953, 15.92], [4.562, 8.396, 10.479], [9.798, 4.658, 21.688], [6.235, 3.806, 17.905], [7.981, 4.953, 17.837], [6.857, 7.823, 11.556], [1.05, 0.523, 21.981], [6.298, 8.432, 23.078], [2.794, 3.185, 23.08], [6.298, 9.906, 21.689], [4.331, 5.978, 19.802], [9.892, 2.058, 19.417], [6.298, 1.933, 21.495], [0.982, 3.219, 19.326], [6.316, 0.972, 17.829], [4.546, 1.889, 23.453], [1.048, 1.894, 23.453], [3.268, 6.602, 17.556], [6.358, 2.273, 19.346], [9.798, 3.187, 23.08], [2.8, 9.908, 21.695], [9.84, 7.159, 19.303], [6.295, 3.184, 23.08], [8.69, 8.795, 19.118], [1.048, 7.142, 23.454], [9.801, 8.436, 23.082], [4.553, 10.212, 18.221], [2.798, 1.936, 21.495], [3.997, 8.828, 19.465], [4.548, 0.522, 21.98], [4.546, 5.77, 21.974], [8.007, 10.143, 17.931], [6.301, 7.182, 21.491], [4.709, 0.884, 19.869], [8.044, 1.889, 23.452], [1.245, 10.224, 17.866], [8.005, 0.844, 19.799], [2.734, 2.347, 19.434], [8.049, 7.139, 23.447], [1.047, 5.775, 21.978], [4.57, 4.911, 18.148], [1.044, 4.336, 23.507], [8.368, 3.281, 18.956], [1.043, 8.438, 18.721], [0.386, 9.71, 16.122], [4.547, 4.33, 23.501], [10.127, 7.911, 15.677], [8.254, 5.899, 19.687], [9.804, 1.938, 21.497], [2.799, 8.434, 23.08], [4.515, 7.585, 15.534], [8.309, 4.226, 15.882], [4.471, 3.379, 19.537], [10.1, 5.844, 14.706], [8.046, 4.331, 23.503], [6.341, 6.146, 17.274], [9.8, 9.908, 21.694], [2.914, 0.94, 18.016], [9.788, 0.808, 17.746], [6.297, 4.656, 21.688], [2.721, 7.312, 19.435], [8.332, 8.776, 16.244], [4.55, 7.137, 23.447], [2.797, 7.185, 21.493], [9.809, 7.188, 21.494], [3.025, 9.215, 16.973], [8.047, 5.77, 21.976], [1.039, 0.662, 19.794], [2.795, 4.658, 21.692], [8.048, 0.52, 21.98], [4.55, 9.579, 23.505], [8.047, 9.58, 23.506], [1.05, 9.584, 23.51], [6.444, 7.691, 16.032], [6.837, 3.167, 14.281], [0.249, 1.167, 15.172], [5.221, 2.253, 13.052], [1.53, 5.966, 14.138], [1.362, 3.301, 13.118], [3.654, 1.765, 14.57], [6.109, 9.066, 17.464], [10.191, 3.096, 14.29], [1.058, 6.137, 19.872], [9.465, 6.538, 17.373], [1.768, 7.334, 15.523], [6.359, 7.838, 19.434], [3.914, 9.6, 11.744], [8.874, 6.848, 12.513]]}, "structure_after_r2SCAN": {"cell_angstrom": [10.5, 10.5, 29.0], "elements": "Si Si Si O O Si O Si O O O O O Si O Si O Si O O O Si O O Si O O O O O Si Si Si O Si Si O Si O O O O Si O Si O O O O O Si Si O O O Si Si O O O Si O O Si O O O O O O O O O O Hf O Hf Hf Hf O O Hf O O O O O O Hf Hf O Hf Hf O O Hf Hf O O Hf Hf Hf O O O Hf O Hf O Hf Hf O O O O O Hf O O Hf O O O O O O O O O O Hf O O O O O Hf O O Hf O O O Hf Ag Mg O Mg Mg Ag O O O O O Ag Mg Ag", "tags": "01111111100001010101110111110010001100111110011111000000000100001001011121112222112112211221212212122121211122121112112211112121121122212122222111111111111111", "positions_angstrom": [[6.223, 4.49, 6.858], [6.059, 4.341, 9.961], [8.438, 2.667, 10.763], [2.402, 4.354, 14.697], [9.758, 10.062, 11.681], [1.3, 5.877, 10.797], [1.058, 4.932, 9.536], [3.268, 7.768, 16.183], [0.513, 4.133, 16.496], [4.187, 0.811, 6.208], [7.568, 8.087, 6.309], [6.368, 3.982, 8.386], [7.666, 4.291, 6.11], [6.627, 8.598, 12.947], [9.73, 7.758, 7.79], [4.389, 2.38, 11.733], [4.166, 2.169, 8.402], [9.971, 4.36, 15.217], [9.373, 4.705, 8.045], [8.474, 1.816, 12.164], [2.875, 2.493, 12.153], [0.495, 9.72, 12.719], [4.89, 8.663, 6.663], [0.94, 0.524, 13.463], [8.309, 0.176, 12.111], [1.447, 5.201, 12.228], [5.741, 5.886, 10.22], [7.13, 10.479, 11.018], [3.679, 10.112, 8.501], [10.27, 10.38, 7.518], [7.518, 0.211, 9.474], [9.988, 9.17, 8.532], [6.169, 7.696, 7.118], [6.127, 0.39, 8.683], [5.858, 7.522, 10.24], [2.038, 3.61, 16.094], [9.416, 6.224, 5.761], [9.2, 7.764, 6.256], [9.858, 3.378, 10.478], [3.136, 3.846, 17.3], [7.097, 7.441, 14.019], [10.517, 8.436, 13.608], [1.39, 8.203, 10.449], [8.571, 9.499, 9.209], [10.389, 3.931, 9.057], [2.448, 6.971, 10.339], [8.254, 1.668, 9.488], [7.38, 3.874, 10.816], [0.16, 7.141, 10.876], [5.195, 9.222, 13.166], [9.216, 4.729, 6.414], [3.746, 9.859, 6.881], [6.428, 7.874, 8.742], [5.076, 3.48, 6.253], [2.205, 9.547, 6.341], [0.645, 10.102, 6.185], [0.906, 2.618, 6.515], [0.977, 9.071, 9.152], [0.717, 1.18, 5.713], [4.872, 3.476, 10.63], [3.995, 2.358, 6.782], [5.842, 6.102, 6.82], [2.51, 2.918, 6.39], [4.596, 0.791, 9.164], [4.406, 0.912, 10.782], [0.59, 2.769, 8.135], [10.373, 3.712, 5.839], [1.773, 9.201, 11.708], [10.183, 8.895, 5.49], [7.743, 9.818, 13.335], [1.949, 2.011, 15.789], [4.589, 8.396, 10.508], [9.952, 4.75, 21.535], [6.384, 3.87, 17.776], [8.114, 5.02, 17.736], [6.94, 7.836, 11.49], [1.203, 0.615, 21.828], [6.452, 8.524, 22.925], [2.948, 3.277, 22.927], [6.452, 9.998, 21.536], [4.491, 6.067, 19.651], [10.039, 2.126, 19.259], [6.451, 2.025, 21.342], [1.131, 3.28, 19.189], [6.467, 1.058, 17.668], [4.7, 1.98, 23.3], [1.202, 1.986, 23.3], [3.392, 6.656, 17.412], [6.509, 2.345, 19.198], [9.952, 3.279, 22.927], [2.953, 10.0, 21.541], [10.004, 7.242, 19.16], [6.449, 3.276, 22.927], [8.893, 8.896, 18.922], [1.202, 7.234, 23.301], [9.955, 8.528, 22.929], [4.694, 10.293, 18.071], [2.952, 2.028, 21.342], [4.134, 8.917, 19.313], [4.702, 0.614, 21.827], [4.699, 5.862, 21.82], [8.161, 10.233, 17.75], [6.455, 7.274, 21.338], [4.854, 0.971, 19.713], [8.198, 1.981, 23.298], [1.396, 10.284, 17.724], [8.161, 0.91, 19.639], [2.892, 2.43, 19.276], [8.203, 7.231, 23.294], [1.201, 5.867, 21.824], [4.712, 4.98, 18.008], [1.198, 4.428, 23.354], [8.503, 3.366, 18.871], [1.202, 8.497, 18.565], [0.52, 9.74, 16.006], [4.7, 4.422, 23.348], [10.248, 7.954, 15.573], [8.407, 5.995, 19.553], [9.958, 2.03, 21.344], [2.952, 8.526, 22.927], [4.661, 7.624, 15.408], [8.444, 4.266, 15.793], [4.619, 3.469, 19.403], [10.232, 5.871, 14.594], [8.2, 4.423, 23.35], [6.474, 6.206, 17.168], [9.954, 10.0, 21.54], [3.054, 1.008, 17.871], [9.929, 0.917, 17.544], [6.451, 4.747, 21.535], [2.88, 7.384, 19.288], [8.46, 8.851, 16.104], [4.703, 7.229, 23.294], [2.95, 7.277, 21.34], [9.962, 7.28, 21.341], [3.174, 9.277, 16.822], [8.2, 5.862, 21.823], [1.162, 0.722, 19.637], [2.949, 4.75, 21.538], [8.202, 0.612, 21.827], [4.704, 9.67, 23.352], [8.2, 9.672, 23.353], [1.204, 9.676, 23.357], [6.575, 7.739, 15.929], [6.964, 3.214, 14.229], [0.33, 1.214, 15.112], [5.379, 2.227, 13.009], [1.661, 6.022, 14.021], [1.476, 3.338, 13.072], [3.79, 1.706, 14.527], [6.244, 9.148, 17.319], [10.294, 3.127, 14.206], [1.214, 6.216, 19.728], [9.606, 6.601, 17.239], [1.909, 7.409, 15.377], [6.548, 7.988, 19.309], [3.976, 9.617, 11.778], [8.955, 6.734, 12.534]]}, "run_times": ["melt and quench of 2 cells with the learned potential PET-MAD, 64 runs (158 atoms): 2,712 to 5,168 s each on 4 vCPUs (AMD EPYC, Intel Xeon).", "r²SCAN relaxation, 124 runs (158 atoms): 103 to 993 s each on 16 vCPUs (AMD EPYC, Intel Xeon).", "HSE06 single point, 3 runs (158 atoms): 887 to 1,082 s each on 16 vCPUs (Intel Xeon)."]}